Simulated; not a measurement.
{"formula": "ZrCoGa2", "space_group": "I4mm", "property": "altermagnetism and spin splitting", "method": {"name": "r²SCAN", "program": "The DFT code and BoltzTraP2 26.3.1", "known_error": "Its classing of a given order agreed with a second analysis for all 137 antiferromagnets in our tests, and r²SCAN overstated the largest splitting by 40% in the one metal that we set against photoemission (Yang et al., arXiv:2405.12575)."}, "caution": "The crystal's structure or ground state is in some doubt; see the notes after the results.", "structure": {"cell": {"a": 12.24, "c": 8.085}, "sites": [["Zr", "2a", 0, 0, 0], ["Zr", "2a", 0, 0, 0.4609], ["Zr", "8c", 0.201, 0.201, 0.5817], ["Zr", "8d", 0.2811, 0, 0.0691], ["Co", "4b", 0, 0.5, 0.3404], ["Co", "8c", 0.1626, 0.1626, 0.9253], ["Co", "8d", 0.2165, 0, 0.4317], ["Ga", "8c", 0.1329, 0.1329, 0.2378], ["Ga", "8d", 0.1619, 0, 0.7438], ["Ga", "8d", 0.3836, 0, 0.5928], ["Ga", "16e", 0.1391, 0.3521, 0.3329]], "relaxed_in": "r²SCAN", "starting_structure": "a calculated one from the Materials Project"}, "values": {"is_altermagnet": true, "largest_spin_moment_within_a_sphere_μB": 0.46, "wave_type": "d", "mean_splitting_in_the_top_1_eV_of_filled_states_eV": 0.017, "mean_splitting_in_the_bottom_1_eV_of_empty_states_eV": 0.013, "largest_splitting_in_those_filled_states_eV": 0.114, "largest_spin_polarisation_of_a_current_percent": 9, "is_clearly_below_other_sorts_of_order": false, "best_other_order_less_best_altermagnet_meV_per_magnetic_atom": 0.1}, "ground_state": {"method": "r²SCAN", "program": "dft", "energy_above_hull_meV_per_atom": 0, "magnetic_order": "antiferromagnetic", "kind_of_order_is_decided_in_this_method": false}, "notes_on_the_results": {"notes": ["In the calculated order, spins are opposed in all of the Co1–Co3 pairs at 3.55 Å and in all of the Co3–Co3 pairs at 3.75 Å. An element's sites are numbered as they come in the structure. The real crystal's pattern can be another.", "It is an altermagnet, of d-wave type. No translation or inversion takes one spin's atoms to the other's, but a fourfold rotation does. So the two spins' bands are split, with a sign that changes across two surfaces through Γ. Of the orders that were searched, the best that isn't an altermagnet lies within 4 meV per magnetic atom of it, which is too close to rank. That compares the best order of each sort on the structure and k-points of the search's rougher runs, and so leaves out what each gains by relaxing. An order that alternates from cell to cell is no altermagnet. For each of the 3 distinct ways to double the cell, the one that is most like this order was also run, with no atom moved from this order's own relaxed structure. The lowest of those, which alternates across the (110) planes, lies within 4 meV per magnetic atom of it, which is too close to rank. The energy that is given for the best other order counts the lowest of the doubled cells too.", "The splittings leave out spin–orbit coupling, and are between each band and the same band of the other spin at its k-point. A mean splitting is over a mesh of 251 k-points that is skewed to keep off the planes where symmetry allows no splitting. The largest splitting found in the top 1 eV of the filled states is 0.11 eV, between −0.23 and −0.11 eV from the Fermi level, at a point near k = (0.26, 0, 0.6). Bands are paired in order of energy, which understates a splitting where they cross. By BoltzTraP2, at 300 K and with one relaxation time for both spins, a current is polarised by up to 9%, one way along [0 1 0] and the other way along [1 0 0]. Here k is in the reciprocal axes of the conventional cell.", "The remaining notes are on the crystal's structure and ground state.", "The magnetic order is undecided, since the lowest states are too close to rank with confidence. DFT often gives a metal weak moments that the real one lacks, so this one's may not be real."]}, "run_times": {"this_property": ["r²SCAN single point with band energies (40 atoms, 160 k-points, bands at 125 k-points, spin-polarised): 7.6 min on 16 vCPUs (AMD EPYC).", "BoltzTraP2, band interpolation and Boltzmann transport for one spin (40 atoms, 15 bands, 71 irreducible k-points): 3 s on 16 vCPUs (AMD EPYC).", "r²SCAN single point, 5 runs (spin-polarised): from 4.6 min (40 atoms, 6×6×6 k-mesh) to 32 min (80 atoms, 108 k-points) on 16 vCPUs (AMD EPYC), summing to 93 min.", "Together these used 27 vCPU-hours."]}}